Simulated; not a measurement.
{"formula": "Ag2Ga2Te3Se", "space_group": "C2", "property": "point defect", "of": {"defect": "Mg on Ga's site"}, "method": {"name": "r²SCAN+rVV10 supercell at one k-point, searched from several starting structures in PBEsol, corrected for its size, and set against HSE06's band edges", "program": "VASP 6.6.1, with our DFT code for the band edges and the permittivity, and pydefect 0.10.1 for the correction", "known_error": "Twenty-four acceptors' levels were 0.26 eV from measured ones on average, and mostly too deep; formation energies were 0.5 eV off for Schottky and Frenkel pairs, nearly all in halides, and a like calculation of neutral oxygen vacancies was 0.8 eV off."}, "notes": ["Charges from +1 to −1 were calculated, in a supercell of 48 atoms whose images lie 11.6 Å apart. There, at one mean-value k-point, away from Γ, VASP relaxed eight defect structures with PBEsol, and then, with r²SCAN+rVV10, the best at each charge that the defect held. A relaxation stops, often at its first step in the second functional, once it is predicted to gain under 4 meV more in the first or 8 meV in the second, and that gain is counted. One that runs out of steps may have up to 50 meV left. The size correction (after Kumagai and Oba) uses a static permittivity of 11.6 to 12.0 by axis.", "Only the nearest neighbours are listed, so longer bonds may be left out.", "The remaining notes are on the crystal's structure and ground state.", "r²SCAN+rVV10 puts Cu's and Ag's filled d levels too high, so such a compound's gap is typically 0.6 to 1.1 eV too narrow, and can close.", "With spin–orbit coupling a gap in r²SCAN+rVV10 is usually too narrow, so it needn't be nearer the real one than the gap without."], "values": {"host_band_gap_eV": 1.26, "stable_charges": [0, -1], "transition_levels": [{"charges": "0/-1", "above_valence_band_eV": 0.03, "below_conduction_band_eV": 1.23, "kind": "shallow acceptor"}], "formation_energy_with_fermi_level_at_valence_band_top_eV": {"0": 1.22, "-1": 1.25}, "formation_energy_with_fermi_level_in_mid_gap_eV": 0.62, "growth_for_these_energies": {"favours_the_defect": "most", "chemical_potentials_from_elements_at_0_K_eV": {"Mg": -2.57, "Ga": -1.08}, "in_equilibrium_with": ["the phases into which the crystal would decompose, in its place", "elemental Te", "solid Ag₂Te from the Materials Project", "solid Ga₂Se₃ from the Materials Project", "solid AgGaTe₂ from the Materials Project", "solid MgGa₂Se₄ (structure by analogy)"]}}, "structure": {"cell": {"a": 13.197, "b": 6.291, "c": 6.198, "beta": 117.02}, "sites": [["Ag", "4c", 0.1179, 0, 0.857], ["Ga", "4c", 0.1218, 0.4778, 0.3822], ["Te", "2a", 0, 0.7118, 0], ["Te", "4c", 0.2499, 0.7345, 0.7341], ["Se", "2b", 0, 0.2663, 0.5]], "relaxed_in": "r²SCAN+rVV10", "starting_structure": "a calculated one from the Open Quantum Materials Database"}, "ground_state": {"method": "r²SCAN+rVV10", "program": "our DFT code", "energy_above_hull_meV_per_atom": 9, "magnetic_order": "none"}, "notes_on_the_results": {"notes": ["Aligned by the mean electrostatic potential, HSE06's valence-band top lies 0.28 eV below r²SCAN+rVV10's, and its conduction-band bottom 0.23 eV above r²SCAN+rVV10's, whose gap is 0.75 eV with the supercell's settings. These values leave out spin–orbit coupling, which narrows the ground state's gap by 0.14 eV. Unless it is said below, a deep level stays put while those edges move, so its depth changes by that edge's shift.", "The level (0/−1) is shallow: no deeper state of its hole was found by a search that began in PBEsol, and a hydrogen-like model with a calculated band mass of 0.3 free-electron masses binds it by roughly 0.03 eV.", "At a charge of −1, it has 1 Se at 2.52 Å and 3 Te at 2.73 Å, where Ga had 1 Se at 2.44 Å and 3 Te at 2.62 Å.", "These energies put the crystal 9 meV per atom above its competing phases of other formulas, which is within the functional's error, so it is taken as level with them, which narrows the chemical potentials' range or fixes them.", "With the Fermi level less than 0.01 eV below the conduction-band bottom its energy is below zero, so it would form until it had pushed the Fermi level back."]}, "run_times": {"this_property": ["Our DFT code, r²SCAN single point, 2 runs (8 atoms): 12 s (48 k-points) and 27 s (180 k-points) on 4 vCPUs (AMD EPYC).", "Our DFT code, r²SCAN single point with band energies (8 atoms, 120 k-points, bands at 157 k-points): 16 s on 16 vCPUs (AMD EPYC).", "Our DFT code, r²SCAN single point with band energies, 2 runs (8 atoms): 22 s (120 k-points, bands at 5 k-points) and 23 s (75 k-points, bands at 4 k-points) on 4 vCPUs (AMD EPYC).", "Our DFT code, HSE06 single point with band energies (8 atoms, 75 k-points, bands at 1 k-point): 2.2 min on 16 vCPUs (AMD EPYC).", "Our DFT code, HSE06 single point (8 atoms, 75 k-points): 2.1 min on 16 vCPUs (AMD EPYC).", "Our DFT code, r²SCAN DFPT Γ-point phonons, permittivity and Born charges with their ground state (8 atoms, 180 k-points, further k-points of its own for the field's response): 4.6 min on 16 vCPUs (AMD EPYC).", "pydefect, finite-size charge corrections, 7 runs: 2 to 3 s each on 4 vCPUs (AMD EPYC), summing to 17 s.", "Its runs, timed or not, include those on the perfect crystal, and any on an element, but not those behind its hull of competing phases."]}}